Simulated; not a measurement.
{"formula": "Sc5Sb3S", "space_group": "P6_3/mcm", "property": "Raman spectrum", "method": {"name": "harmonic modes at Γ, from force constants by displacements in r²SCAN", "program": "The DFT code, with our own scripts for the modes and their symmetries", "known_error": "In our tests on 8 metals, half of 23 measured Raman lines were met within 2.1%, but three were 13 to 15% off."}, "notes": ["Only a few kinds of bond are examined in naming a mode's motion, so it may also stretch others.", "The lines' areas aren't calculated.", "Scattering by magnons is left out.", "The k-points can move a metal's low modes far: in our tests a denser mesh raised one by half in one metal, and made a large imaginary one real in another.", "The values leave out spin–orbit coupling."], "caution": "Some of these results are doubtful; see the notes after them.", "values": {"lines_allowed_by_symmetry": 10, "strongest_line_cm-1": null, "strongest_line_percent_of_area": null, "strongest_line_efficiency_1e-9_per_cm_per_sr": null, "total_efficiency_1e-9_per_cm_per_sr": null, "lines": [{"frequency_cm-1": 86, "symmetry": "E1g", "kinetic_energy_and_motion": "Sb 83%, Sc 17%"}, {"frequency_cm-1": 111, "symmetry": "E2g", "kinetic_energy_and_motion": "Sb 76%, Sc 24%"}, {"frequency_cm-1": 132, "symmetry": "E2g", "kinetic_energy_and_motion": "Sb 92%"}, {"frequency_cm-1": 138, "symmetry": "E1g", "kinetic_energy_and_motion": "Sc 100%"}, {"frequency_cm-1": 140, "symmetry": "A1g", "kinetic_energy_and_motion": "Sb 96%"}, {"frequency_cm-1": 193, "symmetry": "E2g", "kinetic_energy_and_motion": "Sc 93%"}, {"frequency_cm-1": 205, "symmetry": "E1g", "kinetic_energy_and_motion": "Sc 84%, Sb 16%"}, {"frequency_cm-1": 212, "symmetry": "E2g", "kinetic_energy_and_motion": "Sc 88%"}, {"frequency_cm-1": 224, "symmetry": "E2g", "kinetic_energy_and_motion": "Sc 88%"}, {"frequency_cm-1": 253, "symmetry": "A1g", "kinetic_energy_and_motion": "Sc 96%; stretches Sc–S"}], "optical_modes_by_where_symmetry_allows_them": {"Raman": "2A1g + 3E1g + 5E2g", "infrared": "3A2u + 5E1u", "neither Raman nor infrared": "3A2g + B1g + 4B1u + 2B2g + 2B2u + 4E2u"}}, "structure": {"cell": {"a": 8.469, "c": 6.169}, "sites": [["Sc", "4d", "1/3", "2/3", 0], ["Sc", "6g", 0.2489, 0, 0.25], ["Sb", "6g", 0.6017, 0, 0.25], ["S", "2b", 0, 0, 0]], "relaxed_in": "r²SCAN", "starting_structure": "a calculated one from the Open Quantum Materials Database"}, "ground_state": {"method": "r²SCAN", "program": "dft", "energy_above_hull_meV_per_atom": 4, "magnetic_order": "antiferromagnetic"}, "notes_on_the_results": {"notes": ["In r²SCAN the crystal has no gap, so any laser would be in resonance.", "A separate calculation of its harmonic spectrum, by frozen waves, found no imaginary mode at its own wavevectors.", "The remaining notes are on the crystal's structure and ground state.", "DFT often gives a metal weak moments that the real one lacks, so this one's may not be real."]}, "run_times": {"this_property": ["r²SCAN finite-difference Γ-point phonons with their ground state (18 atoms, 288 k-points, spin-polarised): 16 min on 16 vCPUs (AMD EPYC)."]}}